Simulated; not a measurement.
{"formula": "Y3NbAl8", "space_group": "R3m", "property": "electric field gradients and quadrupole couplings", "method": {"name": "r²SCAN", "program": "dft", "known_error": "In our tests on 74 crystals, 83 quadrupole couplings of various elements lay typically 10% from the measured ones, and within 25% four times in five, though small ones can be far off."}, "notes": ["The gradients are for atoms at rest. Vzz is the tensor's principal value of largest size. A coupling is the size of eQVzz/h, for the isotope's tabulated quadrupole moment Q (Stone, IAEA, INDC(NDS)-0833, 2021). A site's number counts its element's sites in the structure's order."], "caution": "Some of these results are doubtful; see the notes after them.", "structure": {"cell": {"a": 5.432, "c": 26.72}, "sites": [["Y", "3a", 0, 0, 0], ["Y", "3a", 0, 0, 0.1261], ["Y", "3a", 0, 0, 0.5034], ["Nb", "3a", 0, 0, 0.6262], ["Al", "3a", 0, 0, 0.3136], ["Al", "3a", 0, 0, 0.8141], ["Al", "9b", 0.1662, 0.8338, 0.8997], ["Al", "9b", 0.1676, 0.8324, 0.3945]], "relaxed_in": "r²SCAN", "starting_structure": "a calculated one from the Alexandria database"}, "values": {"sites": {"Y1": {"Vzz_1e21_V_per_m2": 2.12, "asymmetry": 0.0}, "Y2": {"Vzz_1e21_V_per_m2": -1.07, "asymmetry": 0.0}, "Y3": {"Vzz_1e21_V_per_m2": -2.81, "asymmetry": 0.0}, "Nb": {"Vzz_1e21_V_per_m2": -0.08, "asymmetry": 0.0, "isotope": "93Nb", "quadrupole_coupling_size_MHz": 0.631, "highest_NQR_line_MHz": 0.105}, "Al1": {"Vzz_1e21_V_per_m2": 0.08, "asymmetry": 0.0, "Vzz_axis": "along c", "isotope": "27Al", "quadrupole_coupling_size_MHz": 0.273, "highest_NQR_line_MHz": 0.082}, "Al2": {"Vzz_1e21_V_per_m2": 1.6, "asymmetry": 0.0, "Vzz_axis": "along c", "isotope": "27Al", "quadrupole_coupling_size_MHz": 5.67, "highest_NQR_line_MHz": 1.7}, "Al3": {"Vzz_1e21_V_per_m2": -0.7, "asymmetry": 0.95, "Vzz_axis": "at 57° to its shortest bond (to Al)", "isotope": "27Al", "quadrupole_coupling_size_MHz": 2.49, "highest_NQR_line_MHz": 0.663}, "Al4": {"Vzz_1e21_V_per_m2": 0.94, "asymmetry": 0.91, "Vzz_axis": "at 40° to its shortest bond (to Al)", "isotope": "27Al", "quadrupole_coupling_size_MHz": 3.32, "highest_NQR_line_MHz": 0.891}}}, "ground_state": {"method": "r²SCAN", "program": "dft", "energy_above_hull_meV_per_atom": 61, "magnetic_order": "none"}, "notes_on_the_results": {"notes": ["At Al1, a coarser mesh of k-points changes the gradient by 7%.", "By Löwdin's projections, Al2's p orbital along the axis of Vzz holds 0.65 electrons, and the two across it 0.85 each on average; Al3's p orbital along the axis of Vzz holds 0.83 electrons, and the two across it 0.74 each on average; Al4's p orbital along the axis of Vzz holds 0.67 electrons, and the two across it 0.83 each on average. These counts move charge from anions to cations, so they compare only between sites with like neighbours, and to about 0.03 electron. In our tests an imbalance of under 0.2 electron followed the gradient poorly.", "At Y1, Y2, Y3 and Nb, a coarser mesh of k-points may change the gradient by up to a quarter, or by 0.04 × 10²¹ V/m² where it is small.", "Where the asymmetry is near 1, Vzz's sign and axis say little."]}, "run_times": {"this_property": ["r²SCAN single point with electric field gradients (12 atoms, 864 k-points): 10 s on 16 vCPUs (AMD EPYC).", "r²SCAN single point with electric field gradients (12 atoms, 500 k-points): 20 s on 4 vCPUs (AMD EPYC).", "r²SCAN single point (12 atoms, 500 k-points): 27 s on 4 vCPUs (AMD EPYC).", "Together these used 5.8 vCPU-minutes."]}}